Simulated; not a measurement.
{"conductor": "Cu (fcc)", "boundary": "Σ11 (332)[1-10] symmetric tilt boundary", "disorientation_deg": 50.5, "guest": "P", "series": ["The resistance that guests add to the Σ11 (332)[1-10] symmetric tilt boundary of Cu (fcc)", "The resistance that P adds to conductors' grain boundaries"], "method": "Landauer transmission at zero bias between two semi-infinite perfect crystals, from plane-wave PAW DFT in our DFT code, in r²SCAN, PBEsol and LAK (the meta-GGA of Lebeda, Aschebrock and Kümmel), all on one structure. The junction's potential comes from a slab of 142 atoms, with about 15 Å or more of each crystal, k-points that span 38 Å or more, a Gaussian smearing of 0.1 eV and no search for lower electronic states. Each crystal's potential comes from a bulk run of its own. The plane waves fade out smoothly around 450 eV in r²SCAN, 360 eV in PBEsol and 570 eV in LAK. The conductance per area, G, is averaged over the electrons' energies at 300 K, with the atoms at rest, and is summed over 725 inequivalent k-points in r²SCAN, which the program refined. With G₁ and G₂ the perfect crystals' ballistic conductances, the specific resistance is 1/G − (1/G₁ + 1/G₂)/2, a formula that takes the arriving electrons' directions to be randomised. 1 fΩ m² is 10⁻¹⁵ Ω m². Those sizes and methods are of the cell with 3.34 guests per nm². The clean boundary has the same cutoffs, in its own repeat.", "structure_found_by": "The clean boundary is flat, ordered and at 0 K. 1,352 trials on interatomic potentials, ranked by the learned potential PET-MAD, proposed its forms. r²SCAN relaxed the best in a periodic bicrystal, whose boundaries are about 12 Å apart, and this is the lowest that ended soundly, or the simplest that ties with it. It was then set between two perfect crystals at r²SCAN's lattice, which were held at the offset of that bicrystal's grains, and r²SCAN relaxed the 25 Å between them again, in a slab with about 7 Å or more of each. At 0.83 guests per nm², a learned potential proposed the guest's sites, r²SCAN relaxed 7 of them, and the lowest sound one was taken. Each denser cell starts from that site in a smaller repeat, with no new search, so it needn't be the lowest form at its coverage, and whether it would form wasn't calculated. Every cell was relaxed as a bicrystal with guests at one of its two boundaries, whose grains could part and slide, and then between perfect crystals as the clean one was. The guests are an ordered array, and not a random one. The dilute guest had no moment over 0.1 μB, so no cell has spin.", "tests": "On 15 ordered grain boundaries in 11 conductors, 25 Å of each crystal in the slab changed the resistance by at most 0.5%. Relaxing a region about 10 Å thicker around each of those boundaries changed its resistance by at most 2%. As a second code, SIESTA with TBtrans repeated 200 of our smaller ordered boundaries in PBEsol, on the same structures and by the same formula. Of those, 95 had a guest, and 183 were drawn at random. It gave no result on 2 more. Our DFT code's whole resistance differed from SIESTA's by a median 1.3%, and by at most 20%. In seven null tests, in which the guest was the host's own atom in a shaken supercell, the resistance came within 1.5% of the clean boundary's, and our margin for a real change is twice that. Without the refined run, what the guests add in the main method moved by a median 0.2% of the clean boundary's resistance, and by at most 3%, in 51 cells of 19 cases. A null test at copper's coherent twin was then 3.6% off, so without that run the margin is 7% at a boundary that reflects under a tenth.", "lab_check": "We found no usable measurement of what a known amount of an impurity adds to a boundary's resistance. On elemental metals' clean boundaries this method missed its lab check, as in earlier studies, since real polycrystals resisted up to several times as much.", "the_dilute_site": {"about": "In r²SCAN, PBEsol and RPBE, on r²SCAN's structures, scaled to each method's lattice, at a fixed length and at 0 K. A negative energy favours the boundary over the guest's lowest site in the bulk. In 20 tests, twice the area moved such an energy by about 0.04 eV on average (3 to 6% of the mean size), and by 0.2 eV at most. The lab check above isn't of these energies.", "sort": "in place of Cu", "distance_from_the_boundary's_plane_A": 0.59, "segregation_energy_eV": {"r²SCAN": -0.57, "PBEsol": -0.54, "RPBE": -0.51}}, "by_coverage": [{"guests_per_nm2": 0.83, "guests'_spacing_along_their_rows_and_between_those_A": [10.1, 11.9], "doubts": ["Some of these results are doubtful; see the notes after them."], "results": {"r²SCAN": {"specific_resistance_fOhm_m2": 0.245, "conductance_per_fOhm_m2": 0.8796, "perfect_crystal's_ballistic_conductance_per_fOhm_m2": 1.12, "percent_of_channels_reflected": 21.6, "program's_estimate_of_the_k_sum's_error_in_the_conductance_percent": 0.4}, "PBEsol": {"specific_resistance_fOhm_m2": 0.239, "conductance_per_fOhm_m2": 0.8846, "perfect_crystal's_ballistic_conductance_per_fOhm_m2": 1.12, "percent_of_channels_reflected": 21.1, "program's_estimate_of_the_k_sum's_error_in_the_conductance_percent": 0.4}, "LAK": {"specific_resistance_fOhm_m2": 0.255, "conductance_per_fOhm_m2": 0.8716, "perfect_crystal's_ballistic_conductance_per_fOhm_m2": 1.12, "percent_of_channels_reflected": 22.2, "program's_estimate_of_the_k_sum's_error_in_the_conductance_percent": 0.5}}, "clean_boundary's_specific_resistance_fOhm_m2": {"r²SCAN": 0.183, "PBEsol": 0.182, "LAK": 0.187}, "added_resistance_fOhm_m2": {"r²SCAN": 0.062, "PBEsol": 0.057, "LAK": 0.068}, "added_as_percent_of_the_clean": {"r²SCAN": 34, "PBEsol": 31, "LAK": 36}, "agreement": "All 3 methods with a value have it raise the resistance, by 31% to 36%.", "in_r²SCAN": {"guest's_neighbours_within_1.25_times_its_shortest_bonds_A": {"Cu": [2.3, 2.33, 2.41, 2.41, 2.42, 2.42, 2.42, 2.42, 2.56, 2.56]}, "widening_over_the_clean_boundary_A": -0.02, "grains'_slide_from_the_start_A": 0.0, "largest_change_in_a_distance_under_3.5_A_from_the_start_A": 0.0, "guest's_Bader_charge_e": -0.58}, "notes_on_the_results": {"doubts": ["In r²SCAN and PBEsol and LAK this cell or the clean one lacks the second, refined self-consistent run, so their difference is less sure."]}}, {"guests_per_nm2": 3.34, "guests'_spacing_along_their_rows_and_between_those_A": [2.5, 11.8], "doubts": ["Some of these results are doubtful; see the notes after them."], "results": {"r²SCAN": {"specific_resistance_fOhm_m2": 0.374, "conductance_per_fOhm_m2": 0.7902, "perfect_crystal's_ballistic_conductance_per_fOhm_m2": 1.12, "percent_of_channels_reflected": 29.6, "program's_estimate_of_the_k_sum's_error_in_the_conductance_percent": 0.7}, "PBEsol": {"specific_resistance_fOhm_m2": 0.356, "conductance_per_fOhm_m2": 0.802, "perfect_crystal's_ballistic_conductance_per_fOhm_m2": 1.12, "percent_of_channels_reflected": 28.6, "program's_estimate_of_the_k_sum's_error_in_the_conductance_percent": 0.7}, "LAK": {"specific_resistance_fOhm_m2": 0.398, "conductance_per_fOhm_m2": 0.7752, "perfect_crystal's_ballistic_conductance_per_fOhm_m2": 1.12, "percent_of_channels_reflected": 30.9, "program's_estimate_of_the_k_sum's_error_in_the_conductance_percent": 0.7}}, "clean_boundary's_specific_resistance_fOhm_m2": {"r²SCAN": 0.183, "PBEsol": 0.182, "LAK": 0.187}, "added_resistance_fOhm_m2": {"r²SCAN": 0.192, "PBEsol": 0.174, "LAK": 0.211}, "added_as_percent_of_the_clean": {"r²SCAN": 105, "PBEsol": 96, "LAK": 113}, "agreement": "All 3 methods with a value have it raise the resistance, by 96% to 113%.", "in_r²SCAN": {"guest's_neighbours_within_1.25_times_its_shortest_bonds_A": {"Cu": [2.31, 2.34, 2.4, 2.4, 2.41, 2.41, 2.41, 2.41], "P": [2.53, 2.53]}, "widening_over_the_clean_boundary_A": -0.07, "grains'_slide_from_the_start_A": 0.09, "largest_change_in_a_distance_under_3.5_A_from_the_start_A": 0.19, "guest's_Bader_charge_e": -0.47}, "notes_on_the_results": {"doubts": ["In r²SCAN and PBEsol and LAK this cell or the clean one lacks the second, refined self-consistent run, so their difference is less sure."]}}], "the_boundary": {"about": "In r²SCAN, for the clean boundary in the periodic bicrystal. A bond joins atoms within 3.05 Å. An atom is disturbed if its neighbours lie, as a root mean square, over a tenth of the shortest bond from their places in either grain.", "lattice_constants_A": [3.576, 3.576, 3.576], "energy_J_m2": 0.771, "excess_volume_A3_per_A2": 0.24, "repeat's_area_A2": 30.0, "the_boundary's_plane_is": "a glide plane", "disturbed_atoms_per_nm2": 40.0, "net_bonds_missing_per_nm2": 13.3, "shortest_distances_A": {"bicrystal": {"Cu–Cu": 2.35}, "bulk": {"Cu–Cu": 2.53}}}, "structure_at_3.34_guests_per_nm2": {"guest's_place_among_the_atoms_between_counted_from_0": 31, "repeat_in_the_plane_A": [[2.5284, 0.0, 0.0], [0.0, 11.8591, 0.0]], "lower_crystal": {"fills_the_heights_below_A": -0.263, "vectors_A": [[-2.5284, 0.0, 0.0], [0.0, -11.8591, 0.0], [1.2642, 2.1562, 0.3812]], "atoms_A": [["Cu", 0.001, 8.89, 6.026]]}, "atoms_between_A": [["Cu", 0.001, 9.967, -0.072], ["Cu", 1.265, 0.26, 0.31], ["Cu", 0.001, 2.417, 0.687], ["Cu", 1.265, 4.579, 1.065], ["Cu", 0.001, 6.737, 1.448], ["Cu", 1.265, 8.892, 1.836], ["Cu", 0.001, 11.042, 2.226], ["Cu", 1.265, 1.338, 2.599], ["Cu", 0.001, 3.502, 2.963], ["Cu", 1.265, 5.664, 3.349], ["Cu", 0.001, 7.816, 3.741], ["Cu", 1.265, 9.959, 4.138], ["Cu", 0.001, 0.254, 4.512], ["Cu", 1.265, 2.425, 4.865], ["Cu", 0.001, 4.588, 5.238], ["Cu", 1.265, 6.746, 5.645], ["Cu", 0.001, 8.878, 6.056], ["Cu", 1.265, 11.022, 6.431], ["Cu", 0.001, 1.341, 6.765], ["Cu", 1.265, 3.508, 7.132], ["Cu", 0.001, 5.674, 7.526], ["Cu", 1.265, 7.817, 7.984], ["Cu", 0.001, 9.934, 8.369], ["Cu", 1.265, 0.267, 8.662], ["Cu", 0.001, 2.426, 9.031], ["Cu", 1.265, 4.551, 9.381], ["Cu", 0.001, 6.793, 9.883], ["Cu", 1.265, 8.915, 10.411], ["Cu", 0.001, 11.084, 10.558], ["Cu", 1.265, 1.432, 10.933], ["Cu", 0.001, 3.48, 11.443], ["P", 1.265, 5.535, 11.5], ["Cu", 1.265, 11.612, 12.588], ["Cu", 0.001, 9.451, 12.606], ["Cu", 1.265, 7.325, 12.965], ["Cu", 0.001, 5.06, 13.488], ["Cu", 1.265, 2.788, 13.651], ["Cu", 0.001, 0.768, 14.375], ["Cu", 1.265, 10.415, 14.674], ["Cu", 0.001, 8.272, 14.931], ["Cu", 1.265, 6.131, 15.355], ["Cu", 0.001, 3.919, 15.662], ["Cu", 1.265, 1.828, 16.183], ["Cu", 0.001, 11.494, 16.579], ["Cu", 1.265, 9.318, 16.899], ["Cu", 0.001, 7.179, 17.258], ["Cu", 1.265, 5.014, 17.609], ["Cu", 0.001, 2.894, 18.047], ["Cu", 1.265, 0.728, 18.451], ["Cu", 0.001, 10.408, 18.816], ["Cu", 1.265, 8.25, 19.18], ["Cu", 0.001, 6.094, 19.536], ["Cu", 1.265, 3.954, 19.946], ["Cu", 0.001, 1.802, 20.339], ["Cu", 1.265, 11.494, 20.716], ["Cu", 0.001, 9.331, 21.091], ["Cu", 1.265, 7.172, 21.459], ["Cu", 0.001, 5.027, 21.846], ["Cu", 1.265, 2.874, 22.24], ["Cu", 0.001, 0.713, 22.616], ["Cu", 1.265, 10.412, 22.997], ["Cu", 0.001, 8.253, 23.374], ["Cu", 1.265, 6.101, 23.758], ["Cu", 0.001, 3.948, 24.141]], "upper_crystal": {"fills_the_heights_above_A": 24.329, "vectors_A": [[2.5284, 0.0, 0.0], [0.0, 11.8591, 0.0], [-1.2642, -2.1562, 0.3812]], "atoms_A": [["Cu", 0.001, 2.867, 18.039]]}}, "run_times": ["r²SCAN relaxation between two leads, in our DFT code (100 atoms): 18 s on one H200.", "r²SCAN relaxation of a bicrystal and its third vector, in our DFT code (248 atoms): 19 s on one H100.", "r²SCAN relaxation of a bicrystal and its third vector, in our DFT code (248 atoms): 211 s on 32 vCPUs (Intel Xeon).", "r²SCAN relaxation between two leads, in our DFT code, 2 runs (100 to 400 atoms): 16 to 57 s each on one H100.", "r²SCAN transmission in our DFT code, 2 runs (142 to 568 atoms): 121 to 1,238 s each on one H100.", "PBEsol transmission in our DFT code, 2 runs (142 to 568 atoms): 115 to 1,252 s each on one H100.", "LAK transmission in our DFT code, 2 runs (142 to 568 atoms): 154 to 3,446 s each on one H100.", "r²SCAN transmission in our DFT code (142 atoms): 569 s on 32 vCPUs (AMD EPYC).", "PBEsol transmission in our DFT code (142 atoms): 1,236 s on 32 vCPUs (Intel Xeon).", "LAK transmission in our DFT code (142 atoms): 1,920 s on 32 vCPUs (Intel Xeon).", "r²SCAN relaxation of a bicrystal and its third vector, in our DFT code, 2 runs (62 atoms): 63 to 92 s each on 16 vCPUs (AMD EPYC, Intel Xeon Platinum 8375C)."]}